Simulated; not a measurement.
{"formula": "C4H6N8O8", "space_group": "P2_1", "property": "Bader charges", "method": {"name": "r²SCAN+rVV10, with Bader's analysis of the density", "program": "our DFT code", "known_error": "In our tests on over 100 crystals, our DFT code's and VASP's mean charges of an element differed by 0.01 e in the median, and by about 0.3 e at most, in perchlorates, where our DFT code's match a calculation with all the electrons."}, "notes": ["Sites are numbered by element in the order of the structure's list, and are given only where an element's atoms differ by 0.05 e or more.", "A Bader charge is not an oxidation state: in a salt it's usually smaller, and in an alloy it also counts how the atoms share the space.", "Our own script averages the atoms' charges, and gives any maximum of the density on a bond between two like atoms of a non-metal or metalloid to those atoms.", "The remaining notes are on the crystal's structure and ground state.", "In a crystal of molecules, the gap in r²SCAN+rVV10 was typically 35 to 45% narrower than by G₀W₀ in our tests."], "structure": {"cell": {"a": 8.512, "b": 6.987, "c": 8.381, "beta": 103.17}, "sites": [["C", "2a", 0.0286, 0, 0.2761], ["C", "2a", 0.1724, 0.2393, 0.7752], ["C", "2a", 0.2488, 0.421, 0.8664], ["C", "2a", 0.3815, 0.3391, 0.6444], ["H", "2a", 0.0569, 0.0931, 0.3833], ["H", "2a", 0.1308, 0.9942, 0.2181], ["H", "2a", 0.1589, 0.1217, 0.856], ["H", "2a", 0.2984, 0.4008, 0.9969], ["H", "2a", 0.3313, 0.4087, 0.5278], ["H", "2a", 0.5042, 0.2913, 0.6498], ["O", "2a", 0.0261, 0.2708, 0.0633], ["O", "2a", 0.0631, 0.5138, 0.3818], ["O", "2a", 0.2087, 0.6871, 0.086], ["O", "2a", 0.2349, 0.7509, 0.4387], ["O", "2a", 0.2842, 0.8847, 0.7734], ["O", "2a", 0.3802, 0.072, 0.2111], ["O", "2a", 0.4788, 0.9761, 0.6631], ["O", "2a", 0.4933, 0.1339, 0.0079], ["N", "2a", 0.0179, 0.3091, 0.6821], ["N", "2a", 0.1015, 0.6832, 0.3817], ["N", "2a", 0.1001, 0.6775, 0.9631], ["N", "2a", 0.1179, 0.5583, 0.8403], ["N", "2a", 0.2783, 0.1807, 0.6702], ["N", "2a", 0.3547, 0.0013, 0.7078], ["N", "2a", 0.3743, 0.4671, 0.781], ["N", "2a", 0.4907, 0.0612, 0.1406]], "relaxed_in": "r²SCAN+rVV10", "starting_structure": "a measured one from the Crystallography Open Database"}, "values": {"mean_charges_e": {"C": 0.71, "H": 0.16, "O": -0.48, "N": 0.01}, "charges_of_unlike_sites_e": {"C1": 0.71, "C2": 0.73, "C3": 0.74, "C4": 0.66, "H1": 0.11, "H2": 0.17, "H3": 0.17, "H4": 0.19, "H5": 0.14, "H6": 0.18, "O1": -0.51, "O2": -0.49, "O3": -0.46, "O4": -0.47, "O5": -0.47, "O6": -0.48, "O7": -0.45, "O8": -0.51, "N1": -0.72, "N2": 0.71, "N3": 0.71, "N4": -0.71, "N5": -0.72, "N6": 0.74, "N7": -0.7, "N8": 0.72}, "mean_basin_volumes_Å3": {"C": 6.3, "H": 5.0, "O": 15.3, "N": 7.6}}, "ground_state": {"method": "r²SCAN+rVV10", "program": "our DFT code", "energy_above_hull_meV_per_atom": 721, "magnetic_order": "none"}, "notes_on_the_results": {"notes": ["The remaining notes are on the crystal's structure and ground state.", "Its volume ends 8% smaller and its cell's c ends 7% shorter than in the measured structure from which it began. The calculation leaves out thermal and zero-point expansion."]}, "run_times": {"this_property": ["Our DFT code, r²SCAN+rVV10 single point with Bader charges (52 atoms, 90 k-points): 29 s on 16 vCPUs (AMD EPYC)."]}}